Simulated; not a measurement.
{"formula": "SrYAgS3", "space_group": "Cmcm", "property": "Bader charges", "method": {"name": "r²SCAN, with Bader's analysis of the density", "program": "our DFT code", "known_error": "In our tests on over 100 crystals, our DFT code's and VASP's mean charges of an element differed by 0.01 e in the median, and by about 0.3 e at most, in perchlorates, where our DFT code's match a calculation with all the electrons."}, "notes": ["A Bader charge is not an oxidation state: in a salt it's usually smaller, and in an alloy it also counts how the atoms share the space.", "Our own script averages the atoms' charges, and gives any maximum of the density on a bond between two like atoms of a non-metal or metalloid to those atoms.", "The remaining notes are on the crystal's structure and ground state.", "r²SCAN puts Cu's and Ag's filled d levels too high, so such a compound's gap is typically 0.6 to 1.1 eV too narrow, and can close."], "caution": "The crystal's structure or ground state is in some doubt; see the notes after the results.", "values": {"mean_charges_e": {"Ag": 0.2, "Sr": 1.57, "Y": 2.02, "S": -1.26}, "mean_basin_volumes_Å3": {"Ag": 18.9, "Sr": 19.2, "Y": 14.4, "S": 28.7}}, "structure": {"cell": {"a": 4.043, "b": 13.286, "c": 10.312}, "sites": [["Ag", "4c", 0, 0.4731, 0.25], ["Sr", "4c", 0, 0.7509, 0.25], ["Y", "4a", 0, 0, 0], ["S", "4c", 0, 0.0874, 0.25], ["S", "8f", 0, 0.3619, 0.0562]], "relaxed_in": "r²SCAN", "starting_structure": "a calculated one from the Open Quantum Materials Database"}, "ground_state": {"method": "r²SCAN", "program": "our DFT code", "energy_above_hull_meV_per_atom": 29, "magnetic_order": "none"}, "notes_on_the_results": {"notes": ["The remaining notes are on the crystal's structure and ground state.", "Another structure of this formula, one from OQMD in space group C2/m, lies 26 meV per atom below the crystal."]}, "run_times": {"this_property": ["Our DFT code, r²SCAN single point with Bader charges (12 atoms, 162 k-points): 20 s on 4 vCPUs (AMD EPYC)."]}}